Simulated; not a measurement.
{"formula": "GaPO3S", "space_group": "P1", "property": "elastic stiffness", "method": {"name": "r²SCAN, from the stresses under strains of about 1% with the atoms relaxed, at 0 K", "program": "dft", "known_error": "In our tests of r²SCAN on semiconductors and insulators without moments, the bulk modulus was typically 6% from the measured one (167 crystals), and the shear modulus 4%, mostly too high (57)."}, "notes": ["The constants are the independent ones, in Voigt's notation, with x along a and y in the plane of a and b.", "The first three moduli are a polycrystal's, as Hill's means of Reuss's and Voigt's bounds, and they give the sound speeds and the Debye temperature. The hydrostatic bulk modulus is a single crystal's, in the limit of zero pressure. The minimum conductivity is Cahill's estimate of what vibrations alone would carry in the same solid fully disordered, at high temperature, and isn't the crystal's.", "An elastically stable crystal can still have unstable vibrations.", "The remaining notes are on the crystal's structure and ground state.", "The gap in r²SCAN is typically 20 to 30% too narrow, by our tests."], "values": {"bulk_modulus_GPa": 29.2, "shear_modulus_GPa": 21.7, "young_modulus_GPa": 52.1, "poisson_ratio": 0.2, "elastically_stable": true, "elastic_constants_GPa": {"C11": 60.6, "C12": 11.5, "C13": 11.0, "C22": 66.5, "C23": 18.4, "C33": 71.9, "C44": 19.2, "C55": 26.6, "C66": 22.7, "C14": 14.3, "C15": -2.3, "C16": -2.7, "C24": -4.3, "C25": 0.3, "C26": 1.2, "C34": 10.4, "C35": 2.8, "C36": 3.1, "C45": 4.0, "C46": -1.3, "C56": 7.4}, "density_g_per_cm3": 2.98, "hydrostatic_bulk_modulus_GPa": 27.1, "bulk_modulus_bounds_GPa": [27.1, 31.2], "shear_modulus_bounds_GPa": [19.1, 24.2], "universal_anisotropy_index": 1.5, "bulk_over_shear_modulus": 1.35, "young_moduli_along_x_y_z_GPa": [45.4, 55.0, 59.1], "linear_compressibilities_along_x_y_z_per_TPa": [17.3, 7.55, 12.0], "longitudinal_sound_speed_km_per_s": 4.42, "transverse_sound_speed_km_per_s": 2.7, "mean_sound_speed_km_per_s": 2.98, "debye_temperature_K": 346, "minimum_lattice_thermal_conductivity_W_per_m_K": 0.83}, "structure": {"cell": {"a": 4.85, "b": 5.02, "c": 5.343, "alpha": 113.94, "beta": 92.69, "gamma": 117.66}, "sites": [["Ga", "1a", 0, 0, 0], ["P", "1a", 0.7447, 0.4918, 0.2382], ["O", "1a", 0.4117, 0.2733, 0.2646], ["O", "1a", 0.7332, 0.7451, 0.1532], ["O", "1a", 0.8479, 0.2773, 0.0122], ["S", "1a", 0.1071, 0.7341, 0.6072]], "relaxed_in": "r²SCAN", "starting_structure": "a calculated one from the Open Quantum Materials Database"}, "ground_state": {"method": "r²SCAN", "program": "dft", "energy_above_hull_meV_per_atom": 57, "magnetic_order": "none"}, "run_times": {"this_property": ["r²SCAN relaxation in a fixed cell for the elastic constants, 13 runs (6 atoms, 180 k-points): from 6 s (2 steps) to 14 s (6 steps) on 16 vCPUs (AMD EPYC), summing to 2.5 min."]}}